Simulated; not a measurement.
{"material": "amorphous C₅₆H₄₄ at 1.779 g/cm³", "nominal_atomic_percent": {"C": 56.0, "H": 44.0}, "how_its_cells_were_made": "Learned potentials (NEPs) cooled 6 melts of about 146 atoms (starting temperature 4000 K) at 8.8 to 140 K/ps, at the stated density. Of several coolings of each, the amorphous one of lowest energy was annealed by the learned potential PET-MAD. The amorphous ones were 6 from NEP89. VASP, in r²SCAN+rVV10 without spin, then relaxed each glass's atoms at 0 K. Springs hindered gas molecules from forming while it was hot. The density is an input. So fast a quench leaves far more dangling bonds than a real film has, and the composition may really crystallise or unmix.", "remarks": ["Some of these results are doubtful; see the notes after them."], "cell": "Number 5 of 6. One cell's values scatter about the glass's.", "atoms_in_the_cell": {"C": 81, "H": 64}, "structure": {"method": "A learned potential's quench, last relaxed in r²SCAN+rVV10 by our DFT code.", "cubic_cell_side_angstrom": 9.893, "positions_angstrom": {"C": [[1.51, 0.75, 3.79], [9.39, 9.79, 7.11], [3.69, 5.46, 1.68], [1.28, 9.43, 1.75], [4.6, 4.2, 3.64], [8.57, 1.89, 0.67], [1.56, 1.54, 6.88], [4.27, 4.15, 1.24], [8.83, 3.22, 3.84], [4.16, 2.12, 2.93], [9.0, 3.66, 2.37], [9.11, 0.75, 9.79], [4.59, 6.95, 9.45], [5.7, 8.69, 1.73], [5.73, 2.15, 9.32], [1.39, 2.11, 4.46], [2.77, 7.65, 1.19], [4.26, 2.49, 6.66], [7.96, 7.4, 4.1], [5.0, 7.43, 2.03], [1.87, 6.85, 6.27], [0.82, 6.6, 5.23], [9.43, 6.18, 2.36], [2.81, 4.5, 9.03], [9.3, 1.83, 5.75], [1.72, 3.23, 2.33], [4.95, 6.78, 3.2], [3.63, 0.05, 0.88], [4.08, 6.85, 0.99], [4.67, 0.71, 3.17], [3.66, 2.23, 7.9], [3.84, 6.68, 8.3], [5.86, 5.05, 5.77], [3.87, 3.76, 9.81], [1.1, 8.56, 8.64], [0.89, 4.71, 6.68], [2.18, 5.5, 6.87], [4.86, 0.08, 1.8], [5.21, 8.26, 7.01], [4.38, 2.72, 9.09], [2.37, 1.69, 8.02], [6.24, 8.08, 7.89], [2.72, 9.15, 5.68], [2.88, 5.59, 8.22], [2.55, 9.0, 1.25], [9.57, 2.55, 1.51], [8.11, 2.84, 9.48], [1.29, 4.54, 1.95], [1.0, 2.16, 1.85], [1.97, 9.46, 4.4], [0.48, 7.17, 1.98], [5.81, 0.57, 4.17], [4.06, 5.59, 3.2], [7.58, 1.36, 1.7], [3.63, 3.01, 4.1], [2.19, 5.48, 1.62], [7.01, 6.36, 9.44], [3.08, 7.66, 5.96], [1.75, 6.79, 1.55], [9.35, 5.69, 9.12], [9.8, 5.68, 6.04], [2.17, 3.22, 3.74], [4.04, 7.54, 7.13], [8.63, 7.95, 8.35], [1.17, 0.83, 2.41], [3.45, 2.5, 5.54], [6.92, 2.95, 8.89], [9.81, 2.4, 4.65], [0.28, 8.54, 2.07], [8.07, 6.63, 2.78], [4.72, 3.44, 2.33], [9.79, 8.74, 8.07], [7.57, 8.48, 7.62], [6.32, 8.66, 0.32], [5.87, 4.23, 4.48], [0.18, 1.04, 6.67], [5.98, 7.5, 9.26], [8.45, 6.87, 9.35], [9.84, 4.88, 2.23], [8.04, 9.52, 6.78], [2.14, 2.06, 5.72]], "H": [[1.98, 3.85, 8.78], [7.99, 3.89, 2.01], [8.16, 0.95, 2.53], [5.39, 8.83, 6.11], [1.22, 6.09, 4.35], [7.69, 7.28, 1.99], [8.37, 0.48, 9.04], [5.01, 4.83, 6.42], [0.52, 4.2, 7.57], [5.84, 6.12, 5.58], [7.4, 8.72, 0.39], [8.73, 7.3, 0.42], [0.34, 7.51, 4.91], [5.44, 7.13, 4.09], [1.91, 8.59, 3.76], [5.29, 2.8, 6.65], [6.03, 9.57, 9.69], [2.95, 5.02, 6.23], [6.89, 2.1, 2.09], [8.96, 5.13, 8.28], [6.51, 8.82, 2.45], [3.3, 1.96, 2.28], [9.26, 8.95, 2.48], [5.52, 1.03, 5.12], [3.6, 7.26, 5.07], [1.84, 4.16, 4.2], [2.14, 9.44, 6.55], [8.65, 4.15, 4.37], [6.83, 3.58, 8.01], [3.62, 9.76, 5.75], [7.42, 0.19, 6.11], [3.82, 0.22, 3.65], [1.36, 7.4, 7.06], [6.75, 1.01, 3.87], [9.32, 9.79, 0.52], [7.06, 0.54, 1.26], [6.67, 4.6, 3.85], [9.34, 5.04, 0.09], [6.82, 5.63, 8.65], [0.13, 1.04, 9.28], [0.49, 5.96, 8.91], [1.99, 1.51, 9.02], [8.24, 1.93, 5.95], [7.0, 7.9, 4.15], [1.27, 7.73, 9.3], [5.79, 1.18, 8.81], [3.23, 1.06, 0.76], [7.38, 5.79, 2.79], [5.47, 0.79, 1.29], [6.14, 3.2, 4.71], [6.77, 4.86, 6.33], [3.16, 5.82, 3.79], [7.9, 2.67, 3.91], [6.0, 9.41, 4.38], [3.98, 9.66, 9.78], [6.85, 5.83, 0.49], [9.29, 6.3, 6.78], [1.94, 9.23, 8.48], [9.03, 5.17, 5.48], [8.95, 3.33, 9.01], [5.86, 1.99, 0.48], [1.07, 3.91, 5.98], [8.7, 8.19, 4.19], [8.03, 6.77, 4.97]]}}, "density": {"method": "It's an input.", "g_per_cm3": 1.78}, "pressure": {"method": "The static pressure at that density, in r²SCAN+rVV10 by our DFT code.", "known_error": "It was within 1.5 GPa of VASP's in 19 films. It depends on the quench, and isn't a prediction of a deposited film's stress.", "gpa": 6.7}, "thermal_conductivity": {"method": "Calculated by the harmonic theory of Allen and Feldman, in r²SCAN+rVV10 without spin, by our plane-wave PAW DFT code. That relaxed the cell's atoms again at its volume, to 0.003 eV/Å, and found its force constants by perturbation theory, at 500 eV and the k-point (¼, ¼, ¼). They were interpolated to 4×4×4 wavevectors. The long-ranged forces of the Born charges are left out in this cell, where the filled and empty levels at that k-point, which may be a defect's, lie within 0.5 eV, and the levels there are smeared by 0.05 eV. A mode's diffusivity sums its couplings to the others by the heat flux, and we gave that sum's delta function a Gaussian's standard deviation of 2.5 meV, which is four spacings of the lower half of the modes. The modes have Bose–Einstein statistics, and the structure is frozen at every temperature. Anharmonicity, the long free paths of sound waves, any electrons' heat and a film's interfaces are left out.", "known_error": "It failed its check, and can read far too low. For 17 films of silicon nitride, silicon and carbon at room temperature, it gave a median 0.7 of the measured value, and 0.4 to 1.0 for eight in ten. It told them apart no better than one constant does. Hydrogenated silicon came out at a third of the measured value, and a bulk diamond-like carbon at under a tenth. Three carbon films read 0.8 to 1.5 at room temperature, and 0.4 to 0.9 at 100 K.", "at_300_k_w_per_m_k": 0.948, "along_x_y_and_z_at_300_k_w_per_m_k": [0.9, 1.1, 0.844], "by_temperature_w_per_m_k": {"100 K": 0.362, "150 K": 0.549, "200 K": 0.707, "250 K": 0.839, "300 K": 0.948, "400 K": 1.11, "500 K": 1.23, "600 K": 1.31}}, "notes_on_the_results": {"remarks": ["The cells together hold free molecules, which a real film might lose: 1 CH4."]}, "run_times": ["r²SCAN+rVV10 relaxation, perturbation theory and Allen–Feldman sums in our DFT code (145 atoms): 707 s on 16 vCPUs (AMD EPYC)."]}